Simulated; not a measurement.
{"formula": "Co2VSn", "space_group": "Fm-3m", "property": "surface energy and work function", "of": {"face": "(1 1 1)", "termination": "half a plane of V, with Co at 0.86 Å beneath it as cut"}, "method": {"name": "r²SCAN on a slab", "program": "dft", "known_error": "In our r²SCAN tests on four faces of Fe and Ni, work functions were 0.25 to 1.0 eV too low, and Fe's mean surface energy matched measurement; other magnets' are untested."}, "notes": ["Those differ slightly, which adds to the error of any difference between the runs, and can by itself fail a check.", "The surface stress is rough: in our test on one face of a metal, it went from 0.8 to 1.9 N/m with the mesh and the thickness.", "The moments are sizes, for each element's outermost atoms, however deep those lie. Each is within a sphere whose radius is about 0.4 of its atom's shortest bond, so a change in that bond at the face changes the value by that alone.", "The cut leaves half of one plane on each side, and a face that ends in a whole plane can have very different values.", "The cut breaks 25.9 Co–V (2.59 Å), 19.4 Co–Co (2.99 Å), 19.4 V–Sn (2.99 Å) and 12.9 Co–Sn (2.59 Å) bonds per nm², for the two new faces together.", "The slab is bare and stoichiometric. A learned potential (PET-OMat) chose its cut and starting positions, from which r²SCAN relaxed it. A reconstruction may have been missed, and no other thickness was tried.", "The values leave out spin–orbit coupling.", "The remaining notes are on the crystal's structure and ground state.", "r²SCAN can give a metal moments that are too large, or that the real one lacks, and can choose the wrong order."], "caution": "Some of these results are doubtful; see the notes after them.", "values": {"surface_energy_J_per_m2": 2.26, "work_function_eV": 3.34, "tensile_surface_stress_averaged_over_directions_N_per_m": -1.0, "outer_atoms_move_out_from_slab_middle_A": {"V": -0.2}, "moment_within_spheres_of_topmost_atoms_μB": {"V": 2.16, "Co": 0.71}, "their_moment_within_spheres_in_the_crystal_μB": {"V": 0.77, "Co": 1.2}}, "structure": {"cell": {"a": 5.975}, "sites": [["Co", "8c", 0.25, 0.25, 0.25], ["V", "4a", 0, 0, 0], ["Sn", "4b", 0.5, 0.5, 0.5]], "relaxed_in": "r²SCAN", "starting_structure": "a measured one from the Crystallography Open Database", "slab": {"atoms": 24, "thickness_A": 10.3, "surface_cell": {"a": 4.22, "b": 7.32, "gamma": 90.0}}}, "ground_state": {"method": "r²SCAN", "program": "dft", "energy_above_hull_meV_per_atom": 0, "magnetic_order": "ferromagnetic"}, "notes_on_the_results": {"notes": ["The slab was started in the crystal's magnetic order, and no other was tried, but the spins of some Co atoms near a face turned over.", "Another cut of this face gives 2.23 J/m², as the mean of its two sides."]}, "run_times": {"this_property": ["The learned potential PET-OMat, first guess at the structure, which DFT may not use (4 atoms): 11 s on 4 vCPUs (AMD EPYC).", "The learned potential PET-OMat, screening and relaxations of candidate slabs, 3 runs (at most 96 atoms): from 21 s (1 face) to 97 s (7 faces) on 16 vCPUs, summing to 2.6 min.", "r²SCAN relaxation in a fixed cell, with its SCF unconverged (20 atoms, 63 k-points, spin-polarised, cell with vacuum): 4.4 min on 16 vCPUs (AMD EPYC).", "r²SCAN relaxation in a fixed cell, 4 runs (spin-polarised, cell with vacuum): from 83 s (12 atoms, 81 k-points, 4 steps) to 27 min (20 atoms, 63 k-points, 7 steps) on 16 vCPUs (AMD EPYC), summing to 39 min.", "r²SCAN single point (20 atoms, 130 k-points, spin-polarised, cell with vacuum): 3.7 min on 16 vCPUs (AMD EPYC).", "r²SCAN single point, 3 runs (4 atoms, spin-polarised): from 77 s (3,211 k-points) to 4.9 min (4,030 k-points) on 4 vCPUs (AMD EPYC), summing to 8.3 min.", "r²SCAN single point, 6 runs (spin-polarised): from 25 s (16 atoms, 169 k-points, cell with vacuum) to 2.4 min (32 atoms, 100 k-points, cell with vacuum) on 16 vCPUs (AMD EPYC), summing to 7.9 min.", "r²SCAN relaxation in a fixed cell (32 atoms, 49 k-points, spin-polarised, cell with vacuum, 5 steps): 1.8 min on 16 vCPUs (AMD EPYC).", "Together these used 16 vCPU-hours.", "These runs were for 5 cuts of its faces together."]}}